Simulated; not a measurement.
{"material": "Al₀.₈₁₂₅Ga₀.₁₈₇₅As/Ge on GaAs(110)", "family": "junctions between semiconductors of different families", "design": {"substrate": "GaAs", "face": "110", "first": "Al0.8125Ga0.1875As", "second": "Ge"}, "junction": "Al₀.₈₁₂₅Ga₀.₁₈₇₅As/Ge on GaAs(110)", "substrate": "GaAs", "face": "110", "method": "VASP. Each layer is strained to the substrate's lattice and relaxed in r²SCAN+rVV10. Its band edges are HSE06's, plus the shift that spin–orbit coupling gives the valence edge in r²SCAN. A superlattice of the two, relaxed in r²SCAN, lines them up. An alloy's conduction edge is the centre of its lowest unfolded valley. Its valence edge comes from the centre of its cell's three top levels, split again by the standard three-band formula, with its parents' calculated splitting under this strain and the cell's own strength of spin–orbit coupling.", "check_against_measurements": {"summary": "Against 14 measured junctions between families, the barrier for holes missed by 0.38 eV on average and by up to 0.75. Ten have germanium or its tin alloy as one side, six of them from one laboratory, and all ten steps came out too large in size. Only two join a III–V to a II–VI, and both came out about 0.2 eV too small. The other two, with silicon and copper chloride, came out 0.6 eV too small, and silicon-rich layers were left out of these rules after that was seen. Ten were measured on (001), where the offset depends on the interface's make-up, and all were calculated on (110). Barriers for electrons missed by 0.34 on average, their changes were no better than predicting none, and the gaps weren't scored.", "properties": {"barrier for holes": {"bar": "missed, with values 0.38 eV off on average against a bar of 0.34, though its error in a change is 0.17 where predicting no change has 0.49", "least_change_taken_as_resolved": "0.65 eV"}}, "failed": {"barrier for electrons": "an error in a change of 0.34 eV, against a bar of 0.17 and 0.33 for predicting no change"}}, "limits": "The atoms are at rest and the interfaces abrupt. Each layer is taken as coherent and uniform, whether or not it could be grown so. This method's gaps are mostly too small, by up to about 0.3 eV in cubic III–V compounds, 0.5 in cubic II–VI ones and 0.9 in ZnO, so it can close a narrow gap that is really open. Real interfaces between families mix and dope each other, which is left out. Against the centre of the top levels in cells of 256 atoms, in r²SCAN without spin–orbit coupling, an alloy's valence edge was mostly within 0.04 eV, but up to 0.12 too low in alloys of very unlike anions, whose highest, partly localised level lay up to 0.18 above it. The small cell also mixes the valleys, so the conduction edge can lie 0.3 eV above the cell's lowest level, and is then uncertain by about 0.1.", "definition": "A barrier is the step in energy that a carrier meets in passing from the first layer into the second, as the mean of the superlattice's two interfaces. For electrons it is the second layer's conduction edge less the first's, and for holes the first layer's valence edge less the second's.", "barriers_eV": {"HSE06": {"electrons": -0.118, "holes": -1.131}, "HSE06 with spin–orbit coupling": {"electrons": -0.118, "holes": -1.132}}, "alignment_as_calculated": "of type I, with both carriers in the second layer, though its smaller barrier is near enough to zero for the method's error to change the type", "first_layer": {"material": "Al0.8125Ga0.1875As", "cell": "one special quasirandom structure of 32 atoms", "unstrained_a_by_Vegards_law_A": 5.663, "mean_strain_in_plane_percent": -0.21, "strain_along_growth_axis_percent": 0.15, "mean_tensile_stress_in_plane_GPa": -0.4, "mean_bond_lengths_A": {"Al–As": 2.449, "Ga–As": 2.452}, "band_gap_eV": {"HSE06": 2.056, "HSE06 with spin–orbit coupling": 1.961}, "HSE06_valleys_above_conduction_edge_eV": {"X": [0.02, 0.01, 0.0], "Δ": [0.13, 0.13, 0.12], "Γ": [0.53], "L": [0.62, 0.62, 0.58, 0.58]}, "splitting_of_top_two_valence_bands_from_its_parents_under_this_strain_eV": 0.018, "small_cells_own_highest_level_above_the_valence_edge_eV": -0.001, "structure_before_relaxing": {"cell_A": [[7.992, 0.0, 0.0], [0.0, 11.302, 0.0], [0.0, 0.0, 8.019]], "symbols": ["Al", "As", "Al", "As", "Al", "As", "Al", "As", "Al", "As", "Al", "As", "Al", "As", "Al", "As", "Al", "As", "Al", "As", "Ga", "As", "Ga", "As", "Al", "As", "Al", "As", "Ga", "As", "Al", "As"], "positions_A": [[0.0, 0.0, 1.002], [0.0, 1.413, 3.007], [1.998, 2.826, 3.007], [1.998, 4.238, 1.002], [0.0, 0.0, 5.012], [0.0, 1.413, 7.017], [1.998, 2.826, 7.017], [1.998, 4.238, 5.012], [0.0, 5.651, 1.002], [0.0, 7.064, 3.007], [1.998, 8.476, 3.007], [1.998, 9.889, 1.002], [0.0, 5.651, 5.012], [0.0, 7.064, 7.017], [1.998, 8.476, 7.017], [1.998, 9.889, 5.012], [3.996, 0.0, 1.002], [3.996, 1.413, 3.007], [5.994, 2.826, 3.007], [5.994, 4.238, 1.002], [3.996, 0.0, 5.012], [3.996, 1.413, 7.017], [5.994, 2.826, 7.017], [5.994, 4.238, 5.012], [3.996, 5.651, 1.002], [3.996, 7.064, 3.007], [5.994, 8.476, 3.007], [5.994, 9.889, 1.002], [3.996, 5.651, 5.012], [3.996, 7.064, 7.017], [5.994, 8.476, 7.017], [5.994, 9.889, 5.012]]}, "structure_after_relaxing": {"cell_A": [[7.992, 0.0, 0.0], [0.0, 11.302, 0.0], [0.0, 0.0, 8.021]], "symbols": ["Al", "As", "Al", "As", "Al", "As", "Al", "As", "Al", "As", "Al", "As", "Al", "As", "Al", "As", "Al", "As", "Al", "As", "Ga", "As", "Ga", "As", "Al", "As", "Al", "As", "Ga", "As", "Al", "As"], "positions_A": [[-0.001, 0.002, 1.003], [0.0, 1.413, 3.008], [1.999, 2.827, 3.008], [1.999, 4.236, 1.003], [-0.002, 0.005, 5.012], [0.002, 1.412, 7.017], [1.998, 2.83, 7.017], [1.995, 4.237, 5.012], [0.001, 5.651, 1.001], [-0.001, 7.063, 3.008], [1.999, 8.478, 3.009], [1.999, 9.888, 1.002], [0.001, 5.655, 5.015], [0.0, 7.065, 7.018], [1.999, 8.478, 7.017], [1.995, 9.888, 5.014], [3.998, -0.001, 1.004], [3.995, 1.412, 3.005], [5.993, 2.823, 3.008], [5.993, 4.237, 1.005], [3.997, 0.002, 5.013], [3.993, 1.411, 7.02], [5.992, 2.826, 7.016], [5.997, 4.237, 5.01], [3.995, 5.649, 1.001], [3.997, 7.062, 3.005], [5.993, 8.478, 3.009], [5.994, 9.886, 1.003], [3.996, 5.651, 5.014], [3.996, 7.064, 7.02], [5.993, 8.478, 7.017], [5.996, 9.887, 5.013]]}}, "second_layer": {"material": "Ge", "cell": "four atoms", "unstrained_a_by_Vegards_law_A": 5.65, "mean_strain_in_plane_percent": 0.02, "strain_along_growth_axis_percent": 0.04, "mean_tensile_stress_in_plane_GPa": -0.0, "mean_bond_lengths_A": {"Ge–Ge": 2.447}, "band_gap_eV": {"HSE06": 0.806, "HSE06 with spin–orbit coupling": 0.711}, "HSE06_valleys_above_conduction_edge_eV": {"L": [0.0, 0.0, -0.0, -0.0], "Γ": [0.08], "Δ": [0.24, 0.24, 0.24], "X": [0.44, 0.44, 0.44]}, "r2SCAN_splitting_of_top_two_valence_bands_eV": 0.002, "structure_before_relaxing": {"cell_A": [[3.996, 0.0, 0.0], [0.0, 5.651, 0.0], [0.0, 0.0, 3.995]], "symbols": ["Ge", "Ge", "Ge", "Ge"], "positions_A": [[0.0, 0.0, 0.999], [0.0, 1.413, 2.996], [1.998, 2.826, 2.996], [1.998, 4.238, 0.999]]}, "structure_after_relaxing": {"cell_A": [[3.996, 0.0, 0.0], [0.0, 5.651, 0.0], [0.0, 0.0, 3.997]], "symbols": ["Ge", "Ge", "Ge", "Ge"], "positions_A": [[0.0, 0.0, 0.999], [-0.0, 1.413, 2.998], [1.998, 2.826, 2.998], [1.998, 4.238, 0.999]]}}, "superlattice_before_relaxing": {"cell_A": [[7.992, 0.0, 0.0], [0.0, 11.302, 0.0], [0.0, 0.0, 32.029]], "symbols": ["Al", "As", "Al", "As", "Al", "As", "Al", "As", "Al", "As", "Al", "As", "Al", "As", "Al", "As", "Al", "As", "Al", "As", "Ga", "As", "Ga", "As", "Al", "As", "Al", "As", "Ga", "As", "Al", "As", "Al", "As", "Al", "As", "Al", "As", "Al", "As", "Al", "As", "Al", "As", "Al", "As", "Al", "As", "Al", "As", "Al", "As", "Ga", "As", "Ga", "As", "Al", "As", "Al", "As", "Ga", "As", "Al", "As", "Ge", "Ge", "Ge", "Ge", "Ge", "Ge", "Ge", "Ge", "Ge", "Ge", "Ge", "Ge", "Ge", "Ge", "Ge", "Ge", "Ge", "Ge", "Ge", "Ge", "Ge", "Ge", "Ge", "Ge", "Ge", "Ge", "Ge", "Ge", "Ge", "Ge", "Ge", "Ge", "Ge", "Ge", "Ge", "Ge", "Ge", "Ge", "Ge", "Ge", "Ge", "Ge", "Ge", "Ge", "Ge", "Ge", "Ge", "Ge", "Ge", "Ge", "Ge", "Ge", "Ge", "Ge", "Ge", "Ge", "Ge", "Ge", "Ge", "Ge", "Ge", "Ge", "Ge", "Ge"], "positions_A": [[7.99, 0.002, 1.003], [0.0, 1.413, 3.008], [1.999, 2.827, 3.008], [1.999, 4.236, 1.003], [7.99, 0.005, 5.012], [0.002, 1.412, 7.017], [1.998, 2.83, 7.017], [1.995, 4.237, 5.012], [0.001, 5.651, 1.001], [7.991, 7.063, 3.008], [1.999, 8.478, 3.009], [1.999, 9.888, 1.002], [0.001, 5.655, 5.015], [0.0, 7.065, 7.018], [1.999, 8.478, 7.017], [1.995, 9.888, 5.014], [3.998, 11.301, 1.004], [3.995, 1.412, 3.005], [5.993, 2.823, 3.008], [5.993, 4.237, 1.005], [3.997, 0.002, 5.013], [3.993, 1.411, 7.02], [5.992, 2.826, 7.016], [5.997, 4.237, 5.01], [3.995, 5.649, 1.001], [3.997, 7.062, 3.005], [5.993, 8.478, 3.009], [5.994, 9.886, 1.003], [3.996, 5.651, 5.014], [3.996, 7.064, 7.02], [5.993, 8.478, 7.017], [5.996, 9.887, 5.013], [7.99, 0.002, 9.024], [0.0, 1.413, 11.029], [1.999, 2.827, 11.029], [1.999, 4.236, 9.023], [7.99, 0.005, 13.033], [0.002, 1.412, 15.038], [1.998, 2.83, 15.037], [1.995, 4.237, 13.033], [0.001, 5.651, 9.022], [7.991, 7.063, 11.029], [1.999, 8.478, 11.029], [1.999, 9.888, 9.022], [0.001, 5.655, 13.035], [0.0, 7.065, 15.038], [1.999, 8.478, 15.038], [1.995, 9.888, 13.034], [3.998, 11.301, 9.024], [3.995, 1.412, 11.026], [5.993, 2.823, 11.029], [5.993, 4.237, 9.025], [3.997, 0.002, 13.033], [3.993, 1.411, 15.041], [5.992, 2.826, 15.037], [5.997, 4.237, 13.031], [3.995, 5.649, 9.022], [3.997, 7.062, 11.026], [5.993, 8.478, 11.029], [5.994, 9.886, 9.023], [3.996, 5.651, 13.035], [3.996, 7.064, 15.041], [5.993, 8.478, 15.038], [5.996, 9.887, 13.034], [0.0, 0.0, 17.04], [0.0, 1.413, 19.039], [1.998, 2.826, 19.039], [1.998, 4.238, 17.04], [0.0, 0.0, 21.037], [0.0, 1.413, 23.036], [1.998, 2.826, 23.036], [1.998, 4.238, 21.037], [0.0, 0.0, 25.034], [0.0, 1.413, 27.032], [1.998, 2.826, 27.032], [1.998, 4.238, 25.034], [0.0, 0.0, 29.031], [0.0, 1.413, 31.029], [1.998, 2.826, 31.029], [1.998, 4.238, 29.031], [0.0, 5.651, 17.04], [0.0, 7.064, 19.039], [1.998, 8.477, 19.039], [1.998, 9.889, 17.04], [0.0, 5.651, 21.037], [0.0, 7.064, 23.036], [1.998, 8.477, 23.036], [1.998, 9.889, 21.037], [0.0, 5.651, 25.034], [0.0, 7.064, 27.032], [1.998, 8.477, 27.032], [1.998, 9.889, 25.034], [0.0, 5.651, 29.031], [0.0, 7.064, 31.029], [1.998, 8.477, 31.029], [1.998, 9.889, 29.031], [3.996, 0.0, 17.04], [3.996, 1.413, 19.039], [5.994, 2.826, 19.039], [5.994, 4.238, 17.04], [3.996, 0.0, 21.037], [3.996, 1.413, 23.036], [5.994, 2.826, 23.036], [5.994, 4.238, 21.037], [3.996, 0.0, 25.034], [3.996, 1.413, 27.032], [5.994, 2.826, 27.032], [5.994, 4.238, 25.034], [3.996, 0.0, 29.031], [3.996, 1.413, 31.029], [5.994, 2.826, 31.029], [5.994, 4.238, 29.031], [3.996, 5.651, 17.04], [3.996, 7.064, 19.039], [5.994, 8.477, 19.039], [5.994, 9.889, 17.04], [3.996, 5.651, 21.037], [3.996, 7.064, 23.036], [5.994, 8.477, 23.036], [5.994, 9.889, 21.037], [3.996, 5.651, 25.034], [3.996, 7.064, 27.032], [5.994, 8.477, 27.032], [5.994, 9.889, 25.034], [3.996, 5.651, 29.031], [3.996, 7.064, 31.029], [5.994, 8.477, 31.029], [5.994, 9.889, 29.031]]}, "superlattice_after_relaxing": {"cell_A": [[7.992, 0.0, 0.0], [0.0, 11.302, 0.0], [0.0, 0.0, 32.029]], "symbols": ["Al", "As", "Al", "As", "Al", "As", "Al", "As", "Al", "As", "Al", "As", "Al", "As", "Al", "As", "Al", "As", "Al", "As", "Ga", "As", "Ga", "As", "Al", "As", "Al", "As", "Ga", "As", "Al", "As", "Al", "As", "Al", "As", "Al", "As", "Al", "As", "Al", "As", "Al", "As", "Al", "As", "Al", "As", "Al", "As", "Al", "As", "Ga", "As", "Ga", "As", "Al", "As", "Al", "As", "Ga", "As", "Al", "As", "Ge", "Ge", "Ge", "Ge", "Ge", "Ge", "Ge", "Ge", "Ge", "Ge", "Ge", "Ge", "Ge", "Ge", "Ge", "Ge", "Ge", "Ge", "Ge", "Ge", "Ge", "Ge", "Ge", "Ge", "Ge", "Ge", "Ge", "Ge", "Ge", "Ge", "Ge", "Ge", "Ge", "Ge", "Ge", "Ge", "Ge", "Ge", "Ge", "Ge", "Ge", "Ge", "Ge", "Ge", "Ge", "Ge", "Ge", "Ge", "Ge", "Ge", "Ge", "Ge", "Ge", "Ge", "Ge", "Ge", "Ge", "Ge", "Ge", "Ge", "Ge", "Ge", "Ge", "Ge"], "positions_A": [[7.991, -0.042, 1.009], [-0.001, 1.33, 3.04], [1.999, 2.736, 3.018], [1.998, 4.181, 1.028], [7.99, -0.075, 5.034], [0.003, 1.334, 7.032], [1.998, 2.752, 7.015], [1.995, 4.159, 5.013], [-0.0, 5.61, 1.009], [7.99, 6.98, 3.041], [1.999, 8.387, 3.019], [1.998, 9.832, 1.029], [0.001, 5.575, 5.037], [0.0, 6.987, 7.031], [1.998, 8.4, 7.015], [1.994, 9.81, 5.014], [3.995, 11.258, 1.008], [3.995, 1.328, 3.036], [5.991, 2.735, 3.02], [5.993, 4.181, 1.03], [3.997, -0.077, 5.036], [3.992, 1.335, 7.036], [5.992, 2.749, 7.019], [5.997, 4.159, 5.014], [3.995, 5.608, 1.008], [3.996, 6.978, 3.036], [5.992, 8.387, 3.018], [5.993, 9.832, 1.028], [3.997, 5.572, 5.037], [3.996, 6.988, 7.035], [5.993, 8.399, 7.015], [5.996, 9.809, 5.013], [7.99, -0.078, 9.03], [-0.0, 1.334, 11.033], [1.999, 2.744, 11.012], [1.998, 4.159, 9.015], [7.988, -0.085, 13.029], [-0.005, 1.362, 15.014], [1.997, 2.783, 15.033], [1.994, 4.151, 13.004], [0.001, 5.573, 9.028], [7.991, 6.985, 11.032], [1.999, 8.397, 11.012], [1.998, 9.811, 9.014], [-0.001, 5.562, 13.026], [0.001, 7.009, 15.01], [1.998, 8.436, 15.032], [1.994, 9.806, 13.005], [3.998, 11.22, 9.031], [3.995, 1.333, 11.029], [5.992, 2.742, 11.016], [5.993, 4.16, 9.021], [3.998, -0.087, 13.032], [4.001, 1.364, 15.015], [5.993, 2.804, 15.062], [5.998, 4.15, 13.008], [3.995, 5.57, 9.028], [3.996, 6.984, 11.028], [5.992, 8.395, 11.011], [5.994, 9.809, 9.014], [3.998, 5.557, 13.029], [3.996, 7.01, 15.011], [5.994, 8.434, 15.034], [5.997, 9.801, 13.005], [-0.0, 0.022, 17.079], [0.003, 1.508, 19.026], [1.998, 2.925, 19.043], [2.0, 4.259, 16.999], [0.001, 0.084, 21.023], [0.001, 1.496, 23.024], [1.998, 2.91, 23.04], [1.998, 4.323, 21.044], [0.0, 0.085, 25.024], [0.0, 1.498, 27.022], [1.998, 2.912, 27.042], [1.998, 4.322, 25.039], [-0.0, 0.101, 29.025], [-0.0, 1.437, 31.069], [1.997, 2.847, 30.982], [1.998, 4.338, 29.037], [0.005, 5.671, 17.079], [-0.001, 7.162, 19.027], [1.999, 8.575, 19.038], [2.0, 9.915, 16.997], [0.0, 5.737, 21.023], [0.0, 7.148, 23.025], [1.998, 8.561, 23.04], [1.998, 9.972, 21.042], [0.0, 5.736, 25.024], [-0.0, 7.149, 27.022], [1.998, 8.563, 27.041], [1.998, 9.973, 25.039], [-0.0, 5.752, 29.025], [-0.0, 7.088, 31.069], [1.997, 8.498, 30.982], [1.998, 9.989, 29.037], [3.998, 0.023, 17.078], [3.994, 1.509, 19.026], [5.994, 2.918, 19.043], [5.993, 4.267, 17.009], [3.996, 0.084, 21.023], [3.996, 1.496, 23.024], [5.994, 2.91, 23.039], [5.994, 4.323, 21.041], [3.996, 0.085, 25.025], [3.996, 1.498, 27.022], [5.994, 2.912, 27.041], [5.994, 4.322, 25.038], [3.996, 0.101, 29.026], [3.996, 1.438, 31.07], [5.994, 2.847, 30.983], [5.994, 4.338, 29.037], [3.992, 5.673, 17.078], [3.998, 7.162, 19.027], [5.994, 8.577, 19.041], [5.993, 9.914, 16.999], [3.996, 5.736, 21.023], [3.996, 7.148, 23.024], [5.994, 8.562, 23.04], [5.994, 9.973, 21.043], [3.996, 5.736, 25.024], [3.996, 7.149, 27.022], [5.994, 8.563, 27.041], [5.994, 9.974, 25.039], [3.996, 5.752, 29.026], [3.996, 7.089, 31.07], [5.994, 8.498, 30.982], [5.994, 9.989, 29.037]]}, "run_times": ["r²SCAN+rVV10 relaxation of a strained layer in VASP, 2 runs (4 to 32 atoms): 121 to 404 s each on 16 vCPUs (AMD EPYC, Intel Xeon).", "r²SCAN and HSE06 levels of a strained layer in VASP, 2 runs (4 to 32 atoms): 413 to 762 s each on 16 vCPUs (AMD EPYC).", "r²SCAN levels of a strained layer, without and with spin–orbit coupling, in VASP, 2 runs (4 to 32 atoms): 45 to 415 s each on 16 vCPUs (AMD EPYC, Intel Xeon).", "r²SCAN relaxation of the superlattice in VASP (128 atoms): 1,316 s on 60 vCPUs (AMD EPYC)."]}